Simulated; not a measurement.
{"formula": "Ba5TeSe4", "space_group": "Immm", "property": "phonon spectrum", "method": {"name": "harmonic phonons by finite displacements in r²SCAN+rVV10", "program": "The DFT code for the forces and phonopy 4.13 for the interpolation, with our own scripts for the force constants and sums", "known_error": "In our tests of r²SCAN on insulators without moments, the highest optical frequency at Γ, without any longitudinal shift, was typically 1.3% from the measured one (91 crystals) and the entropy at 298 K 1.2% (62), with nine in ten within about 6 and 4%, but one soft polar mode was 30% too low."}, "notes": ["The force constants are from frozen waves at 5 distinct wavevectors, on a superlattice that is at least 9 Å across.", "The LO–TO splitting is from Born charges and ε∞ found by perturbation theory with r²SCAN.", "The optical frequencies at Γ are without the shift of the longitudinal modes.", "On a superlattice under 10 Å across the displacements may be off by 5% or more, since it has few of the long waves on which they rest.", "The sums over the modes are given whether or not the crystal survives to each temperature, and leave out anharmonicity and thermal expansion.", "An instability between the calculated wavevectors could be missed, as could a weak one to a uniform strain.", "The Debye temperature is that of a Debye spectrum with the same mean frequency, and can lie far from the usual one, which rests on the sound waves.", "The dispersion's lines are in the reciprocal axes of the conventional cell, and run from Γ up to the wave that doubles the primitive cell. A point with * is interpolated, which is least sure for the lowest branches, and can make a real mode imaginary. At ζ = 0 the longitudinal modes have their shift for that direction. On a superlattice under 10 Å across, a low mode with * can be off by half or more, as one was in our test of HfVGe.", "Wavevectors q are in the reciprocal axes of the conventional cell.", "The values leave out spin–orbit coupling.", "The remaining notes are on the crystal's structure and ground state.", "The gap in r²SCAN+rVV10 is typically 20 to 30% too narrow, by our tests.", "With spin–orbit coupling a gap in r²SCAN+rVV10 is usually too narrow, so it needn't be nearer the real one than the gap without."], "structure": {"cell": {"a": 4.723, "b": 6.708, "c": 23.667}, "sites": [["Ba", "2a", 0, 0, 0], ["Ba", "4i", 0, 0, 0.1987], ["Ba", "4i", 0, 0, 0.3934], ["Te", "2d", 0.5, 0, 0.5], ["Se", "4j", 0.5, 0, 0.1009], ["Se", "4j", 0.5, 0, 0.2971]], "relaxed_in": "r²SCAN+rVV10", "starting_structure": "a calculated one from the Alexandria database"}, "values": {"has_imaginary_modes": false, "highest_frequency_cm-1": 171, "optical_frequencies_at_gamma_cm-1": [46, 47, 53, 64, 64, 69, 71, 76, 77, 85, 89, 91, 96, 100, 103, 106, 106, 106, 109, 110, 114, 116, 118, 121, 138, 142, 151], "highest_longitudinal_frequency_at_gamma_cm-1": 171, "frequencies_at_zone_boundary_cm-1": {"q = (0, 0, 1)": [24, 24, 37, 38, 47, 48, 50, 53, 62, 69, 70, 79, 86, 95, 100, 103, 104, 106, 106, 107, 109, 110, 111, 114, 117, 118, 126, 138, 159, 168], "q = (0, 1/2, 1/2)": [40, 41, 42, 46, 61, 61, 65, 66, 75, 75, 83, 90, 93, 96, 100, 102, 106, 106, 106, 106, 109, 110, 116, 116, 126, 128, 137, 142, 142, 148], "q = (1/2, 0, 1/2)": [46, 51, 54, 55, 59, 59, 59, 65, 69, 76, 82, 84, 96, 97, 100, 102, 104, 104, 105, 105, 108, 110, 113, 117, 118, 120, 124, 133, 136, 138], "q = (1/2, 1/2, 0)": [64, 65, 66, 69, 69, 72, 76, 76, 80, 80, 86, 98, 98, 98, 102, 103, 103, 106, 108, 109, 112, 115, 118, 119, 120, 122, 124, 129, 132, 133]}, "dispersion_cm-1": {"(ζ, 0, 0)": {"ζ = 0": [0, 0, 0, 46, 47, 54, 64, 64, 69, 71, 76, 77, 85, 89, 91, 97, 99, 103, 106, 106, 108, 109, 110, 116, 118, 121, 138, 142, 151, 169], "ζ = 1/2*": [46, 53, 54, 55, 55, 59, 59, 68, 68, 75, 82, 85, 96, 96, 102, 102, 103, 103, 105, 105, 108, 112, 113, 116, 118, 120, 124, 133, 137, 138], "ζ = 1": [24, 24, 37, 38, 47, 48, 50, 53, 62, 69, 70, 79, 86, 95, 100, 103, 104, 106, 106, 107, 109, 110, 111, 114, 117, 118, 126, 138, 159, 168]}, "(0, ζ, 0)": {"ζ = 0": [0, 0, 0, 46, 47, 53, 64, 64, 69, 71, 77, 77, 85, 89, 91, 96, 103, 105, 106, 106, 109, 110, 114, 116, 118, 121, 131, 142, 151, 168], "ζ = 1/2*": [36, 36, 47, 54, 56, 60, 67, 67, 74, 75, 84, 86, 96, 97, 98, 102, 105, 105, 106, 107, 112, 114, 116, 116, 118, 134, 135, 140, 144, 148], "ζ = 1": [24, 24, 37, 38, 47, 48, 50, 53, 62, 69, 70, 79, 86, 95, 100, 103, 104, 106, 106, 107, 109, 110, 111, 114, 117, 118, 126, 138, 159, 168]}, "(0, 0, ζ)": {"ζ = 0": [0, 0, 0, 46, 47, 53, 64, 64, 69, 72, 76, 77, 85, 89, 91, 96, 99, 103, 105, 106, 106, 110, 114, 116, 118, 121, 138, 139, 151, 171], "ζ = 1/2*": [12, 20, 25, 36, 50, 54, 56, 58, 67, 72, 74, 76, 85, 93, 96, 100, 103, 103, 105, 106, 107, 110, 114, 115, 116, 121, 132, 138, 156, 170], "ζ = 1": [24, 24, 37, 38, 47, 48, 50, 53, 62, 69, 70, 79, 86, 95, 100, 103, 104, 106, 106, 107, 109, 110, 111, 114, 117, 118, 126, 138, 159, 168]}}, "density_of_states": {"bin_width_cm-1": 10, "percent_of_modes": [0, 0, 1, 2, 4, 8, 11, 9, 5, 10, 18, 14, 9, 5, 2, 2, 1]}, "mean_frequency_cm-1": 94, "mean_frequency_by_element_cm-1": {"Ba": 85, "Te": 92, "Se": 106}, "debye_temperature_of_the_mean_frequency_K": 181, "widest_gap_cm-1": 0, "zero_point_energy_meV_per_atom": 17.5, "vibrational_free_energy_meV_per_atom": {"50 K": 16, "100 K": 9, "200 K": -22, "298 K": -64, "600 K": -239, "1000 K": -531}, "vibrational_entropy_J_per_K_mol_atoms": {"50 K": 8.2, "100 K": 20.7, "200 K": 36.6, "298 K": 46.3, "600 K": 63.5, "1000 K": 76.2}, "isochoric_heat_capacity_J_per_K_mol_atoms": {"50 K": 14.1, "100 K": 21.3, "200 K": 23.9, "298 K": 24.5, "600 K": 24.8, "1000 K": 24.9}, "isochoric_specific_heat_at_298_K_J_per_g_K": 0.217, "mean_on_site_force_constant_N_per_m": {"Ba": 66, "Te": 70, "Se": 55}, "rms_displacement_along_one_axis_at_298_K_Å": {"Ba": 0.106, "Te": 0.105, "Se": 0.109}, "rms_displacement_along_one_axis_at_0_K_Å": {"Ba": 0.041, "Te": 0.041, "Se": 0.047}, "rms_displacement_by_axis_at_298_K_Å": {"Ba": {"a": 0.104, "b": 0.108, "c": 0.105}, "Te": {"a": 0.11, "b": 0.099, "c": 0.107}, "Se": {"a": 0.106, "b": 0.113, "c": 0.108}}}, "ground_state": {"method": "r²SCAN+rVV10", "program": "dft", "energy_above_hull_meV_per_atom": 14, "magnetic_order": "none"}, "notes_on_the_results": {"notes": ["The zone's boundary is listed only where a wave doubles the cell. The softest mode there has 58% of its kinetic energy on Ba, 23% on Te and 19% on Se, and moves the atoms mostly along b.", "The spectrum has no gap wider than 6 cm⁻¹."]}, "run_times": {"this_property": ["r²SCAN+rVV10 single point (10 atoms, 120 k-points): 34 s on 4 vCPUs (AMD EPYC).", "r²SCAN+rVV10 single point, 48 runs: from 12 s (10 atoms, 120 k-points) to 47 s (20 atoms, 60 k-points) on 16 vCPUs, summing to 25 min.", "r²SCAN DFPT permittivity and Born charges with their ground state (10 atoms, 40 k-points, further k-points of its own for the field's response): 45 s on 16 vCPUs (AMD EPYC).", "phonopy, phonon spectrum and thermal properties from given force constants (10 atoms): 3 s on 4 vCPUs (AMD EPYC).", "phonopy, phonon density of states from given force constants (10 atoms): 2 s on 4 vCPUs (AMD EPYC).", "phonopy, phonon dispersion from given force constants (10 atoms): 2 s on 4 vCPUs (AMD EPYC).", "Together these used 6.8 vCPU-hours."]}}